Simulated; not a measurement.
{"formula": "CuMn(SeO4)2", "space_group": "C2/m", "property": "magnetic ground state among collinear orders", "method": {"name": "r²SCAN+U (U = 3 eV on Cu and 1.7 eV on Mn)", "program": "dft", "known_error": "On oxides and halides with a U in our tests, it told rightly whether a magnet has a net moment or is an antiferromagnet in 158 of 184, missed measured ordered moments by 0.3 μB on average, and gave an order to 10 of 11 that really have none. Its competing phases and elements may have used any of our builds. Put on one zero, their energies agreed within 0.13 meV per atom in nine of ten, but about one magnetic run in fifty ended in another state."}, "notes": ["The moments are spins alone, and a site's is that within a sphere whose radius is about 0.4 of its atom's shortest bond.", "A label such as O3 counts that element's sites, in the structure's order.", "In our tests on ten oxides and oxychlorides of divalent Cu, the gap in r²SCAN with a U missed measured ones by 0.4 eV on average, and was from 1.0 too narrow to 0.4 too wide.", "Where Cu is beyond divalent, the gap and the moments can be false: r²SCAN with a U gave both to LaCuO₃, whose films are paramagnetic metals (Wang et al., arXiv:2504.07369, 2025).", "With a U, an order of the d orbitals can distort a crystal far more than it really does."], "caution": "Some of these results are doubtful; see the notes after them.", "structure": {"cell": {"a": 10.128, "b": 5.434, "c": 6.757, "beta": 127.21}, "sites": [["Cu", "2a", 0, 0, 0], ["Mn", "2c", 0, 0, 0.5], ["Se", "4i", 0.3936, 0, 0.6654], ["O", "4i", 0.2619, 0, 0.7286], ["O", "4i", 0.3145, 0, 0.3743], ["O", "8j", 0.01, 0.242, 0.7887]], "relaxed_in": "r²SCAN+U (U = 3 eV on Cu and 1.7 eV on Mn)", "starting_structure": "a calculated one from the Alexandria database"}, "values": {"magnetic_order": "antiferromagnetic", "kind_of_order_is_decided_in_this_method": true, "net_moment_μB_per_formula_unit": 0.0, "site_moments_μB": {"Cu": [0.73, -0.73], "Mn": [4.23, -4.23], "O3": [0.04, -0.04]}, "list_of_orders": [{"order": "the ground state's order (spins opposed in all of the Cu–Mn pairs at 3.38 Å, half at 4.87 Å and all of the Cu–Cu pairs at 5.44 Å)", "energy_meV_per_magnetic_atom": -15.0}, {"order": "spins opposed in all of the Cu–Mn pairs at 3.38 Å, none at 4.87 Å and none of the Cu–Cu pairs at 5.44 Å", "energy_meV_per_magnetic_atom": -14.3}, {"order": "spins opposed in half of the Cu–Mn pairs at 3.38 Å, half at 4.87 Å and all of the Cu–Cu pairs at 5.44 Å", "energy_meV_per_magnetic_atom": -10.3}, {"order": "Cu opposed to Mn (spins opposed in all of the Cu–Mn pairs at 3.38 Å, all at 4.87 Å and none of the Cu–Cu pairs at 5.44 Å)", "energy_meV_per_magnetic_atom": -10.1}, {"order": "parallel spins", "energy_meV_per_magnetic_atom": 0}]}, "ground_state": {"method": "r²SCAN+U", "program": "dft", "energy_above_hull_meV_per_atom": 102}, "notes_on_the_results": {"notes": ["By their coarse meshes of k-points, the list's energies can be several meV off.", "The crystal's relaxation began in space group P-3m1 with 12 atoms in the primitive cell, and didn't keep that symmetry.", "Spins are opposed in all of the Cu–Mn pairs at 3.38 Å and in half at 4.87 Å. The spins form alternating (−1 1 2) layers, 2.8 Å apart.", "This is the lowest state found from 13 collinear starts. The list's distances and energies, per Cu or Mn atom, are from rougher runs with fewer k-points, on the structure relaxed from parallel spins. With the two compared states relaxed and with the full k-points, this state lies 15.6 meV per Cu or Mn atom below parallel spins. The list leaves out further states, from −8.7 up.", "The electrons with a U may settle in several states, and this is the lowest that a search found in this cell. The orbitals with a U have less symmetry than the starting structure, and the atoms were free to follow. A run that starts from free atoms' orbitals, with high parallel spins, ends instead in a metal. That lies 31 meV per atom above the lowest state that a search of the orbitals finds, with both on a starting guess that a learned potential had relaxed and DFT hadn't."]}}